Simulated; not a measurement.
{"material": "monolayer WSSe (Se side down) on Td-MoTe₂", "family": "contacts to monolayer semiconductors", "design": {"channel": "Se-down-WSSe", "contact": "Td-MoTe2", "face": null}, "system": "monolayer WSSe (Se side down) on Td-MoTe₂", "channel": "WSSe (Se side down)", "contact": "Td-MoTe₂", "contact_structure": "Td, of 1T′ sheets", "contact_face": "(001)", "method": "One unstrained sheet on a slab of the contact, relaxed in r²SCAN+rVV10 by our DFT code, with 0.1 eV of Gaussian smearing, from a structure that the learned potential PET-MAD had chosen and relaxed. The free sheet's HSE06 band edges, with spin–orbit shifts from r²SCAN in VASP, are placed by the electrostatic potential at the sheet's innermost atoms. The values are the cells' weighted mean.", "check_against_measurements": {"summary": "Against published spectra of 18 monolayers on clean conductors (such as those of Bruix et al.), hole barriers were 0.20 eV off (root mean square, and 0.64 at worst), and the change from one channel to another 0.13 eV off, while three monolayer transistors' electron barriers (Xing et al. and Liu et al.) were 0.16 to 0.63 eV under the calculated ones. The change from one contact to another is much less sure: in those spectra it was 0.23 eV off, no better than predicting no change (0.20), and in devices, mostly of thicker flakes that were calculated as one sheet, it was 0.34 eV off against 0.42, a gain that rests on one laboratory's series, with only 5 of 14 large calculated changes measured at half their size or more. One more measured contact gave no result, as its relaxation didn't settle. A later comparison, with one spectrum each of MoSSe, WSSe, PtTe₂, phosphorene, arsenene and PbI₂ (such as that of Sakano et al.), was worse: their hole barriers were 0.38 eV off (0.73 for phosphorene), and a change of channel 0.41 eV, against 0.73 for predicting none. Beyond those, only the dichalcogenides of Mo and W, PtSe₂, InSe and GaSe were compared. The other properties, the metallic compounds and most of the other contacts weren't.", "properties": {"electron barrier": {"bar": "missed, with an error of 0.23 eV in a change of contact in spectra, against 0.20 for predicting no change, though it met the bar in devices and, over all the spectra, for a change of channel", "least_change_taken_as_resolved": "0.45 eV"}, "hole barrier": {"bar": "missed, with an error of 0.23 eV in a change of contact in spectra, against 0.20 for predicting no change, though it met the bar in devices and, over all the spectra, for a change of channel", "least_change_taken_as_resolved": "0.45 eV"}}, "failed": {"a barrier's change between two contacts, against spectra": "an error in a change of 0.23 eV, against a bar of 0.40 and 0.20 for predicting no change, though it beat that against devices"}}, "limits": "This is an ideal, clean and static contact to an undoped sheet, unlike a metal that is evaporated straight onto one. The free sheet's edges are moved rigidly, which leaves out the contact's screening of the gap and the mixing of their states. Barriers read from transistors can be far lower. Only pure Fe, Co and Ni have spin, and no charge density wave is looked for. The sheet can shift one thin slab's work function by up to about 0.3 eV.", "notes": ["its edges are moved with the potential at its middle, so once carriers enter a band that lies on one side, the barriers can be off by about 0.3 eV"], "definitions": "The electron barrier is the sheet's conduction edge less the Fermi level, and the hole barrier the Fermi level less its valence edge. The spacing is between the two facing planes of atoms. The work of separation parts the two without letting either relax.", "free_sheet": {"structure": "Janus 2H", "lattice_A": [3.233, 3.233], "ionisation_energy_eV": 5.216, "electron_affinity_eV": 3.286}, "values": {"electron_barrier_eV": 1.372, "hole_barrier_eV": 0.558, "work_function_of_slab_underside_eV": 4.643, "vacuum_level_change_on_adding_sheet_eV": 0.739, "rigid_work_of_separation_J_per_m2": 0.272, "spacing_between_outer_planes_A": 3.542}, "cells": [{"contact_thickness": "2 layers", "contact_strains": [0.0228, -0.0379], "area_A2": 108.62, "weight": 0.623, "values": {"electron_barrier_eV": 1.336, "hole_barrier_eV": 0.594, "work_function_of_slab_underside_eV": 4.587, "vacuum_level_change_on_adding_sheet_eV": 0.759, "rigid_work_of_separation_J_per_m2": 0.273, "spacing_between_outer_planes_A": 3.547}, "largest_force_eV_per_A": 0.021, "structure_from_learned_potential": {"cell_A": [[-6.466, 0.0, 0.0], [0.0, -16.799, 0.0], [0.0, 0.0, 32.266]], "symbols": ["W", "S", "Se", "W", "S", "Se", "W", "S", "Se", "W", "S", "Se", "W", "S", "Se", "W", "S", "Se", "W", "S", "Se", "W", "S", "Se", "W", "S", "Se", "W", "S", "Se", "W", "S", "Se", "W", "S", "Se", "Te", "Te", "Te", "Te", "Te", "Te", "Te", "Te", "Te", "Te", "Mo", "Mo", "Mo", "Mo", "Mo", "Mo", "Mo", "Mo", "Mo", "Mo", "Te", "Te", "Te", "Te", "Te", "Te", "Te", "Te", "Te", "Te", "Te", "Te", "Te", "Te", "Te", "Te", "Te", "Te", "Te", "Te", "Mo", "Mo", "Mo", "Mo", "Mo", "Mo", "Mo", "Mo", "Mo", "Mo", "Te", "Te", "Te", "Te", "Te", "Te", "Te", "Te", "Te", "Te"], "positions_A": [[-8.475, -29.699, 23.719], [-8.472, -27.823, 25.234], [-8.465, -27.843, 22.004], [-5.238, -29.703, 23.722], [-5.236, -27.824, 25.235], [-5.234, -27.853, 22.011], [-6.855, -26.902, 23.697], [-6.856, -25.031, 25.221], [-6.855, -25.04, 21.996], [-8.472, -24.101, 23.688], [-8.471, -22.242, 25.227], [-8.465, -22.225, 21.999], [-3.62, -26.901, 23.695], [-3.622, -25.032, 25.219], [-3.625, -25.036, 21.992], [-5.24, -24.101, 23.69], [-5.238, -22.241, 25.229], [-5.234, -22.224, 22.004], [-6.855, -21.3, 23.704], [-6.857, -19.444, 25.25], [-6.858, -19.417, 22.029], [-8.475, -18.499, 23.727], [-8.472, -16.638, 25.266], [-8.469, -16.631, 22.036], [-3.621, -21.3, 23.704], [-3.622, -19.446, 25.251], [-3.622, -19.423, 22.021], [-5.238, -18.502, 23.73], [-5.237, -16.637, 25.266], [-5.231, -16.629, 22.048], [-6.858, -15.703, 23.739], [-6.858, -13.827, 25.257], [-6.858, -13.848, 22.037], [-3.619, -15.698, 23.737], [-3.622, -13.826, 25.258], [-3.622, -13.842, 22.026], [0.364, -0.014, 18.504], [0.397, -3.38, 18.499], [0.38, -6.731, 18.498], [0.373, -10.084, 18.498], [0.401, -13.44, 18.501], [-2.86, -15.132, 17.94], [-2.86, -1.687, 17.932], [-2.867, -5.051, 17.925], [-2.865, -8.41, 17.918], [-2.867, -11.766, 17.928], [-5.374, -15.134, 16.534], [-5.374, -1.687, 16.531], [-5.374, -5.055, 16.52], [-5.379, -8.41, 16.522], [-5.374, -11.765, 16.524], [-1.243, -0.01, 16.348], [-1.241, -3.372, 16.35], [-1.244, -6.73, 16.343], [-1.245, -10.092, 16.342], [-1.241, -13.451, 16.355], [-3.755, -0.011, 14.961], [-3.753, -3.369, 14.96], [-3.755, -6.732, 14.952], [-3.757, -10.092, 14.953], [-3.753, -13.454, 14.964], [-0.536, -15.128, 14.376], [-0.538, -1.691, 14.374], [-0.542, -5.048, 14.368], [-0.544, -8.411, 14.366], [-0.542, -11.775, 14.37], [-4.591, -15.119, 11.127], [-4.591, -1.68, 11.127], [-4.591, -5.04, 11.127], [-4.591, -8.4, 11.127], [-4.591, -11.759, 11.127], [-1.327, 0.0, 10.545], [-1.327, -3.36, 10.545], [-1.327, -6.72, 10.545], [-1.327, -10.08, 10.545], [-1.327, -13.439, 10.545], [-5.253, 0.0, 9.143], [-5.253, -3.36, 9.143], [-5.253, -6.72, 9.143], [-5.253, -10.08, 9.143], [-5.253, -13.439, 9.143], [-2.926, -15.119, 8.978], [-2.926, -1.68, 8.978], [-2.926, -5.04, 8.978], [-2.926, -8.4, 8.978], [-2.926, -11.759, 8.978], [-0.388, -15.119, 7.558], [-0.388, -1.68, 7.558], [-0.388, -5.04, 7.558], [-0.388, -8.4, 7.558], [-0.388, -11.759, 7.558], [-3.579, 0.0, 7.0], [-3.579, -3.36, 7.0], [-3.579, -6.72, 7.0], [-3.579, -10.08, 7.0], [-3.579, -13.439, 7.0]]}, "structure_after_dft": {"cell_A": [[-6.466, 0.0, 0.0], [0.0, -16.799, 0.0], [0.0, 0.0, 32.266]], "symbols": ["W", "S", "Se", "W", "S", "Se", "W", "S", "Se", "W", "S", "Se", "W", "S", "Se", "W", "S", "Se", "W", "S", "Se", "W", "S", "Se", "W", "S", "Se", "W", "S", "Se", "W", "S", "Se", "W", "S", "Se", "Te", "Te", "Te", "Te", "Te", "Te", "Te", "Te", "Te", "Te", "Mo", "Mo", "Mo", "Mo", "Mo", "Mo", "Mo", "Mo", "Mo", "Mo", "Te", "Te", "Te", "Te", "Te", "Te", "Te", "Te", "Te", "Te", "Te", "Te", "Te", "Te", "Te", "Te", "Te", "Te", "Te", "Te", "Mo", "Mo", "Mo", "Mo", "Mo", "Mo", "Mo", "Mo", "Mo", "Mo", "Te", "Te", "Te", "Te", "Te", "Te", "Te", "Te", "Te", "Te"], "positions_A": [[-8.473, -29.696, 23.688], [-8.468, -27.817, 25.197], [-8.466, -27.845, 21.963], [-5.236, -29.703, 23.689], [-5.233, -27.82, 25.196], [-5.231, -27.854, 21.973], [-6.851, -26.901, 23.658], [-6.853, -25.029, 25.178], [-6.855, -25.04, 21.952], [-8.471, -24.099, 23.646], [-8.467, -22.244, 25.188], [-8.465, -22.224, 21.954], [-3.616, -26.898, 23.657], [-3.621, -25.028, 25.178], [-3.624, -25.036, 21.945], [-5.237, -24.099, 23.647], [-5.234, -22.241, 25.187], [-5.231, -22.218, 21.961], [-6.852, -21.299, 23.665], [-6.855, -19.446, 25.216], [-6.859, -19.411, 21.996], [-8.474, -18.498, 23.696], [-8.468, -16.638, 25.236], [-8.468, -16.63, 22.0], [-3.615, -21.3, 23.665], [-3.62, -19.449, 25.217], [-3.621, -19.421, 21.982], [-5.234, -18.502, 23.697], [-5.232, -16.638, 25.235], [-5.226, -16.626, 22.017], [-6.854, -15.704, 23.709], [-6.856, -13.825, 25.226], [-6.86, -13.849, 22.008], [-3.613, -15.696, 23.707], [-3.619, -13.823, 25.226], [-3.621, -13.842, 21.99], [0.333, -0.005, 18.429], [0.364, -3.377, 18.433], [0.356, -6.724, 18.433], [0.344, -10.078, 18.431], [0.371, -13.433, 18.43], [-2.943, -15.127, 17.889], [-2.942, -1.68, 17.89], [-2.947, -5.046, 17.884], [-2.942, -8.405, 17.882], [-2.946, -11.759, 17.885], [-5.426, -15.122, 16.461], [-5.427, -1.688, 16.463], [-5.423, -5.048, 16.453], [-5.426, -8.403, 16.458], [-5.424, -11.756, 16.454], [-1.328, -0.006, 16.305], [-1.326, -3.364, 16.315], [-1.325, -6.726, 16.31], [-1.326, -10.081, 16.305], [-1.326, -13.442, 16.316], [-3.809, -0.005, 14.898], [-3.803, -3.363, 14.898], [-3.803, -6.726, 14.894], [-3.805, -10.081, 14.892], [-3.803, -13.444, 14.9], [-0.647, -15.12, 14.334], [-0.644, -1.687, 14.333], [-0.651, -5.043, 14.333], [-0.644, -8.402, 14.329], [-0.649, -11.765, 14.332], [-4.591, -15.119, 11.225], [-4.591, -1.68, 11.225], [-4.591, -5.04, 11.225], [-4.591, -8.4, 11.225], [-4.591, -11.759, 11.225], [-1.327, 0.0, 10.645], [-1.327, -3.36, 10.645], [-1.327, -6.72, 10.645], [-1.327, -10.08, 10.645], [-1.327, -13.439, 10.645], [-5.253, 0.0, 9.244], [-5.253, -3.36, 9.244], [-5.253, -6.72, 9.244], [-5.253, -10.08, 9.244], [-5.253, -13.439, 9.244], [-2.926, -15.119, 9.079], [-2.926, -1.68, 9.079], [-2.926, -5.04, 9.079], [-2.926, -8.4, 9.079], [-2.926, -11.759, 9.079], [-0.388, -15.119, 7.671], [-0.388, -1.68, 7.671], [-0.388, -5.04, 7.671], [-0.388, -8.4, 7.671], [-0.388, -11.759, 7.671], [-3.579, 0.0, 7.101], [-3.579, -3.36, 7.101], [-3.579, -6.72, 7.101], [-3.579, -10.08, 7.101], [-3.579, -13.439, 7.101]]}}, {"contact_thickness": "2 layers", "contact_strains": [0.0228, 0.0021], "area_A2": 181.04, "weight": 0.378, "values": {"electron_barrier_eV": 1.432, "hole_barrier_eV": 0.498, "work_function_of_slab_underside_eV": 4.736, "vacuum_level_change_on_adding_sheet_eV": 0.706, "rigid_work_of_separation_J_per_m2": 0.27, "spacing_between_outer_planes_A": 3.533}, "largest_force_eV_per_A": 0.012, "structure_from_learned_potential": {"cell_A": [[-6.466, 0.0, 0.0], [0.0, -27.999, 0.0], [0.0, 0.0, 31.906]], "symbols": ["W", "S", "Se", "W", "S", "Se", "W", "S", "Se", "W", "S", "Se", "W", "S", "Se", "W", "S", "Se", "W", "S", "Se", "W", "S", "Se", "W", "S", "Se", "W", "S", "Se", "W", "S", "Se", "W", "S", "Se", "W", "S", "Se", "W", "S", "Se", "W", "S", "Se", "W", "S", "Se", "W", "S", "Se", "W", "S", "Se", "W", "S", "Se", "W", "S", "Se", "Te", "Te", "Te", "Te", "Te", "Te", "Te", "Te", "Te", "Te", "Te", "Te", "Te", "Te", "Te", "Te", "Mo", "Mo", "Mo", "Mo", "Mo", "Mo", "Mo", "Mo", "Mo", "Mo", "Mo", "Mo", "Mo", "Mo", "Mo", "Mo", "Te", "Te", "Te", "Te", "Te", "Te", "Te", "Te", "Te", "Te", "Te", "Te", "Te", "Te", "Te", "Te", "Te", "Te", "Te", "Te", "Te", "Te", "Te", "Te", "Te", "Te", "Te", "Te", "Te", "Te", "Te", "Te", "Mo", "Mo", "Mo", "Mo", "Mo", "Mo", "Mo", "Mo", "Mo", "Mo", "Mo", "Mo", "Mo", "Mo", "Mo", "Mo", "Te", "Te", "Te", "Te", "Te", "Te", "Te", "Te", "Te", "Te", "Te", "Te", "Te", "Te", "Te", "Te"], "positions_A": [[-9.154, -36.101, 23.353], [-9.154, -34.242, 24.896], [-9.15, -34.228, 21.667], [-5.92, -36.101, 23.355], [-5.919, -34.24, 24.896], [-5.914, -34.221, 21.674], [-7.539, -33.303, 23.373], [-7.54, -31.435, 24.904], [-7.542, -31.433, 21.689], [-9.159, -30.498, 23.373], [-9.154, -28.626, 24.894], [-9.149, -28.64, 21.664], [-4.302, -33.298, 23.37], [-4.304, -31.435, 24.905], [-4.304, -31.433, 21.672], [-5.918, -30.503, 23.376], [-5.918, -28.628, 24.894], [-5.914, -28.648, 21.672], [-7.537, -27.703, 23.359], [-7.537, -25.829, 24.879], [-7.536, -25.846, 21.654], [-9.153, -24.901, 23.342], [-9.151, -23.039, 24.876], [-9.145, -23.03, 21.648], [-4.301, -27.7, 23.357], [-4.303, -25.829, 24.877], [-4.306, -25.838, 21.648], [-5.92, -24.901, 23.345], [-5.918, -23.038, 24.878], [-5.914, -23.029, 21.652], [-7.534, -22.102, 23.351], [-7.536, -20.243, 24.894], [-7.536, -20.22, 21.673], [-9.154, -19.3, 23.369], [-9.151, -17.438, 24.906], [-9.147, -17.433, 21.675], [-4.3, -22.101, 23.35], [-4.301, -20.245, 24.894], [-4.302, -20.228, 21.664], [-5.916, -19.304, 23.372], [-5.915, -17.437, 24.906], [-5.908, -17.434, 21.688], [-7.536, -16.505, 23.378], [-7.536, -14.629, 24.896], [-7.536, -14.65, 21.675], [-9.154, -13.701, 23.359], [-9.151, -11.83, 24.88], [-9.144, -11.839, 21.651], [-4.297, -16.499, 23.375], [-4.301, -14.628, 24.896], [-4.302, -14.64, 21.664], [-5.917, -13.704, 23.361], [-5.917, -11.83, 24.881], [-5.915, -11.846, 21.656], [-7.534, -10.902, 23.348], [-7.537, -9.038, 24.882], [-7.536, -9.03, 21.657], [-4.301, -10.903, 23.345], [-4.303, -9.04, 24.88], [-4.305, -9.032, 21.652], [-0.352, 0.019, 18.163], [-0.312, -3.489, 18.162], [-0.351, -6.996, 18.166], [-0.342, -10.49, 18.17], [-0.326, -13.978, 18.16], [-0.369, -17.491, 18.168], [-0.328, -21.0, 18.157], [-0.342, -24.485, 18.164], [-3.602, -26.24, 17.581], [-3.596, -1.735, 17.595], [-3.596, -5.242, 17.596], [-3.602, -8.737, 17.585], [-3.607, -12.236, 17.586], [-3.602, -15.743, 17.593], [-3.604, -19.234, 17.589], [-3.608, -22.741, 17.579], [-6.132, -26.238, 16.222], [-6.124, -1.734, 16.225], [-6.124, -5.249, 16.226], [-6.132, -8.743, 16.227], [-6.131, -12.232, 16.22], [-6.134, -15.748, 16.229], [-6.135, -19.233, 16.226], [-6.132, -22.749, 16.214], [-1.996, 0.008, 16.032], [-1.991, -3.491, 16.047], [-1.996, -6.991, 16.036], [-1.999, -10.49, 16.038], [-1.999, -13.992, 16.042], [-2.004, -17.491, 16.032], [-2.0, -20.989, 16.037], [-1.999, -24.493, 16.033], [-4.523, 0.008, 14.708], [-4.517, -3.493, 14.718], [-4.523, -6.995, 14.71], [-4.523, -10.49, 14.707], [-4.526, -13.995, 14.715], [-4.53, -17.491, 14.707], [-4.527, -20.988, 14.71], [-4.524, -24.495, 14.702], [-1.323, -26.24, 14.086], [-1.32, -1.745, 14.094], [-1.321, -5.238, 14.096], [-1.323, -8.74, 14.091], [-1.332, -12.241, 14.092], [-1.325, -15.737, 14.093], [-1.326, -19.24, 14.09], [-1.334, -22.737, 14.087], [-4.591, -26.249, 11.078], [-4.591, -1.75, 11.078], [-4.591, -5.25, 11.078], [-4.591, -8.75, 11.078], [-4.591, -12.249, 11.078], [-4.591, -15.749, 11.078], [-4.591, -19.249, 11.078], [-4.591, -22.749, 11.078], [-1.327, 0.0, 10.459], [-1.327, -3.5, 10.459], [-1.327, -7.0, 10.459], [-1.327, -10.5, 10.459], [-1.327, -13.999, 10.459], [-1.327, -17.499, 10.459], [-1.327, -20.999, 10.459], [-1.327, -24.499, 10.459], [-5.253, 0.0, 9.13], [-5.253, -3.5, 9.13], [-5.253, -7.0, 9.13], [-5.253, -10.5, 9.13], [-5.253, -13.999, 9.13], [-5.253, -17.499, 9.13], [-5.253, -20.999, 9.13], [-5.253, -24.499, 9.13], [-2.926, -26.249, 8.943], [-2.926, -1.75, 8.943], [-2.926, -5.25, 8.943], [-2.926, -8.75, 8.943], [-2.926, -12.249, 8.943], [-2.926, -15.749, 8.943], [-2.926, -19.249, 8.943], [-2.926, -22.749, 8.943], [-0.388, -26.249, 7.579], [-0.388, -1.75, 7.579], [-0.388, -5.25, 7.579], [-0.388, -8.75, 7.579], [-0.388, -12.249, 7.579], [-0.388, -15.749, 7.579], [-0.388, -19.249, 7.579], [-0.388, -22.749, 7.579], [-3.579, 0.0, 7.0], [-3.579, -3.5, 7.0], [-3.579, -7.0, 7.0], [-3.579, -10.5, 7.0], [-3.579, -13.999, 7.0], [-3.579, -17.499, 7.0], [-3.579, -20.999, 7.0], [-3.579, -24.499, 7.0]]}, "structure_after_dft": {"cell_A": [[-6.466, 0.0, 0.0], [0.0, -27.999, 0.0], [0.0, 0.0, 31.906]], "symbols": ["W", "S", "Se", "W", "S", "Se", "W", "S", "Se", "W", "S", "Se", "W", "S", "Se", "W", "S", "Se", "W", "S", "Se", "W", "S", "Se", "W", "S", "Se", "W", "S", "Se", "W", "S", "Se", "W", "S", "Se", "W", "S", "Se", "W", "S", "Se", "W", "S", "Se", "W", "S", "Se", "W", "S", "Se", "W", "S", "Se", "W", "S", "Se", "W", "S", "Se", "Te", "Te", "Te", "Te", "Te", "Te", "Te", "Te", "Te", "Te", "Te", "Te", "Te", "Te", "Te", "Te", "Mo", "Mo", "Mo", "Mo", "Mo", "Mo", "Mo", "Mo", "Mo", "Mo", "Mo", "Mo", "Mo", "Mo", "Mo", "Mo", "Te", "Te", "Te", "Te", "Te", "Te", "Te", "Te", "Te", "Te", "Te", "Te", "Te", "Te", "Te", "Te", "Te", "Te", "Te", "Te", "Te", "Te", "Te", "Te", "Te", "Te", "Te", "Te", "Te", "Te", "Te", "Te", "Mo", "Mo", "Mo", "Mo", "Mo", "Mo", "Mo", "Mo", "Mo", "Mo", "Mo", "Mo", "Mo", "Mo", "Mo", "Mo", "Te", "Te", "Te", "Te", "Te", "Te", "Te", "Te", "Te", "Te", "Te", "Te", "Te", "Te", "Te", "Te"], "positions_A": [[-9.153, -36.1, 23.337], [-9.149, -34.246, 24.884], [-9.148, -34.226, 21.648], [-5.916, -36.099, 23.338], [-5.914, -34.242, 24.883], [-5.909, -34.216, 21.661], [-7.535, -33.303, 23.362], [-7.538, -31.435, 24.895], [-7.543, -31.431, 21.68], [-9.156, -30.496, 23.365], [-9.149, -28.622, 24.882], [-9.148, -28.641, 21.646], [-4.294, -33.298, 23.36], [-4.3, -31.435, 24.896], [-4.301, -31.433, 21.658], [-5.916, -30.504, 23.366], [-5.914, -28.626, 24.882], [-5.909, -28.65, 21.661], [-7.532, -27.703, 23.344], [-7.534, -25.828, 24.861], [-7.536, -25.846, 21.635], [-9.152, -24.9, 23.327], [-9.148, -23.04, 24.863], [-9.146, -23.03, 21.629], [-4.296, -27.697, 23.344], [-4.302, -25.825, 24.862], [-4.304, -25.839, 21.628], [-5.918, -24.9, 23.327], [-5.916, -23.038, 24.862], [-5.913, -23.025, 21.634], [-7.533, -22.1, 23.337], [-7.536, -20.242, 24.883], [-7.54, -20.216, 21.663], [-9.156, -19.299, 23.36], [-9.149, -17.436, 24.896], [-9.15, -17.433, 21.658], [-4.297, -22.101, 23.337], [-4.301, -20.247, 24.884], [-4.302, -20.226, 21.648], [-5.915, -19.303, 23.362], [-5.912, -17.435, 24.895], [-5.906, -17.432, 21.678], [-7.534, -16.506, 23.366], [-7.536, -14.627, 24.882], [-7.54, -14.651, 21.663], [-9.154, -13.698, 23.344], [-9.148, -11.826, 24.862], [-9.146, -11.839, 21.628], [-4.294, -16.496, 23.365], [-4.301, -14.623, 24.882], [-4.302, -14.642, 21.646], [-5.918, -13.704, 23.345], [-5.916, -11.829, 24.861], [-5.913, -11.847, 21.634], [-7.532, -10.901, 23.327], [-7.534, -9.039, 24.862], [-7.536, -9.026, 21.635], [-4.298, -10.901, 23.328], [-4.302, -9.04, 24.863], [-4.304, -9.031, 21.629], [-0.335, 0.009, 18.115], [-0.295, -3.5, 18.109], [-0.329, -7.006, 18.116], [-0.316, -10.502, 18.118], [-0.297, -13.985, 18.116], [-0.341, -17.498, 18.113], [-0.303, -21.013, 18.117], [-0.308, -24.495, 18.119], [-3.596, -26.251, 17.55], [-3.597, -1.745, 17.551], [-3.598, -5.253, 17.552], [-3.596, -8.748, 17.55], [-3.6, -12.246, 17.549], [-3.596, -15.752, 17.554], [-3.596, -19.245, 17.555], [-3.601, -22.75, 17.55], [-6.125, -26.244, 16.181], [-6.123, -1.74, 16.18], [-6.121, -5.259, 16.179], [-6.125, -8.752, 16.182], [-6.12, -12.242, 16.174], [-6.124, -15.745, 16.184], [-6.125, -19.252, 16.186], [-6.12, -22.754, 16.174], [-1.993, 0.005, 15.988], [-1.99, -3.5, 16.0], [-1.992, -7.004, 15.991], [-1.991, -10.496, 15.995], [-1.99, -13.998, 16.002], [-1.995, -17.499, 15.989], [-1.991, -20.999, 16.001], [-1.99, -24.501, 15.998], [-4.52, 0.004, 14.662], [-4.516, -3.499, 14.67], [-4.519, -7.002, 14.663], [-4.516, -10.496, 14.663], [-4.515, -13.999, 14.667], [-4.524, -17.499, 14.668], [-4.516, -20.997, 14.668], [-4.515, -24.5, 14.664], [-1.329, -26.244, 14.05], [-1.332, -1.751, 14.054], [-1.333, -5.248, 14.055], [-1.328, -8.751, 14.05], [-1.337, -12.25, 14.054], [-1.33, -15.745, 14.055], [-1.329, -19.252, 14.055], [-1.338, -22.748, 14.055], [-4.591, -26.249, 11.135], [-4.591, -1.75, 11.135], [-4.591, -5.25, 11.135], [-4.591, -8.75, 11.135], [-4.591, -12.249, 11.135], [-4.591, -15.749, 11.135], [-4.591, -19.249, 11.135], [-4.591, -22.749, 11.135], [-1.327, 0.0, 10.519], [-1.327, -3.5, 10.519], [-1.327, -7.0, 10.519], [-1.327, -10.5, 10.519], [-1.327, -13.999, 10.519], [-1.327, -17.499, 10.519], [-1.327, -20.999, 10.519], [-1.327, -24.499, 10.519], [-5.253, 0.0, 9.193], [-5.253, -3.5, 9.193], [-5.253, -7.0, 9.193], [-5.253, -10.5, 9.193], [-5.253, -13.999, 9.193], [-5.253, -17.499, 9.193], [-5.253, -20.999, 9.193], [-5.253, -24.499, 9.193], [-2.926, -26.249, 9.001], [-2.926, -1.75, 9.001], [-2.926, -5.25, 9.001], [-2.926, -8.75, 9.001], [-2.926, -12.249, 9.001], [-2.926, -15.749, 9.001], [-2.926, -19.249, 9.001], [-2.926, -22.749, 9.001], [-0.388, -26.249, 7.646], [-0.388, -1.75, 7.646], [-0.388, -5.25, 7.646], [-0.388, -8.75, 7.646], [-0.388, -12.249, 7.646], [-0.388, -15.749, 7.646], [-0.388, -19.249, 7.646], [-0.388, -22.749, 7.646], [-3.579, 0.0, 7.062], [-3.579, -3.5, 7.062], [-3.579, -7.0, 7.062], [-3.579, -10.5, 7.062], [-3.579, -13.999, 7.062], [-3.579, -17.499, 7.062], [-3.579, -20.999, 7.062], [-3.579, -24.499, 7.062]]}}], "notes_on_the_results": {"notes": ["the sheet is polar, so its ionisation energy and affinity are those of the side that faces the contact; on the free sheet's far side the vacuum level differs from that side's by +0.71 eV, in r²SCAN"]}, "run_times": ["starting structure from the learned potential PET-MAD, 2 runs (96 to 156 atoms): 58 to 83 s each on 16 vCPUs (AMD EPYC).", "r²SCAN+rVV10 relaxation in our DFT code, 2 runs (96 to 156 atoms): 550 to 4,562 s each on 60 vCPUs (AMD EPYC).", "r²SCAN+rVV10 single point in our DFT code, 2 runs (96 to 156 atoms): 150 to 293 s each on 60 vCPUs (AMD EPYC).", "r²SCAN+rVV10 single points on the whole and its two parts in our DFT code, 2 runs (96 to 156 atoms): 194 to 409 s each on 60 vCPUs (AMD EPYC)."]}